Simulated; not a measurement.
{"formula": "W3MoS8", "space_group": "P-6m2", "property": "thermal expansion", "method": {"name": "the quasi-harmonic approximation to first order (Grüneisen's relation), by finite displacements in r²SCAN+rVV10", "program": "The DFT code for the forces and stresses, with our own scripts for the phonons and their sums", "known_error": "In our test of r²SCAN+rVV10 on four simple layered crystals, none of them a halide, a metal or a magnet, the mean coefficient was up to 15% from the measured one, and an axis's up to a third."}, "notes": ["The phonons are frozen waves at the 4 distinct wavevectors of a superlattice 12.7 Å across, in supercells of up to 48 atoms, with the crystal pulled and pushed by up to 0.8%. The modes that bend and part the layers lie in a small part of the zone, so our own scripts interpolate the force constants to a dense mesh, leaving out the long-range field of any polar mode.", "The modes and the stiffness are kept as at 0 K, so above 300 K a real crystal's coefficient usually rises further than these do.", "The full quasi-harmonic approximation, which lets the crystal soften as it swells and here, as a simplification, takes each frequency as a straight line in the strain, tends to overshoot in insulators.", "The listed modes are at the volume of 0 K, and their Grüneisen parameters are for pressure from all sides. A single mode's is less sure than a group's, above all at a low frequency.", "Left out are defects, melting and other changes of phase, and any anharmonicity beyond the modes' shift with strain.", "A mean coefficient is over the directions, and at one temperature unless a range is named. The bulk moduli are Reuss's bound. Those at 0 and 300 K are the static lattice's at those temperatures' volumes, so they have only the softening that comes from swelling. The modes are grouped by frequency, and their Grüneisen parameters are weighted by heat capacity. Those, the thermal pressures and any compliances are at the volume of 0 K with zero-point motion, and the mean coefficient is the thermal pressure over three times the modulus there.", "Wavevectors q are in the reciprocal axes of the conventional cell.", "The values leave out spin–orbit coupling."], "caution": "Some of these results are doubtful; see the notes after them.", "structure": {"cell": {"a": 3.171, "c": 24.954}, "sites": [["W", "1a", 0, 0, 0], ["W", "2h", "1/3", "2/3", 0.2503], ["Mo", "1b", 0, 0, 0.5], ["S", "2g", 0, 0, 0.1877], ["S", "2g", 0, 0, 0.3129], ["S", "2h", "1/3", "2/3", 0.0626], ["S", "2h", "1/3", "2/3", 0.4376]], "relaxed_in": "r²SCAN+rVV10", "starting_structure": "an ordered model of a disordered alloy, made by putting other elements into a structure from the Materials Project or the Crystallography Open Database and relaxing it with the learned potential PET-OMat"}, "values": {"mean_linear_expansion_at_300_K_1e-6_per_K": 7.0, "expansion_by_axis_at_300_K_1e-6_per_K": {"a": 5.7, "b": 5.7, "c": 9.6}, "thermal_pressure_by_axis_at_300_K_MPa_per_K": {"a": 1.9, "b": 1.9, "c": 0.56}, "compliances_at_0_K_per_TPa": {"S11 + S12": 3.3, "S13": -0.68, "S33": 21.5}, "mean_linear_expansion_by_temperature_1e-6_per_K": {"100 K": 4.1, "200 K": 6.2, "300 K": 7.0, "400 K": 7.4, "500 K": 7.6, "700 K": 7.7, "1000 K": 7.8, "1300 K": 7.9}, "mean_linear_expansion_from_300_to_1000_K_1e-6_per_K": 7.6, "fully_quasi_harmonic_expansion_at_300_K_1e-6_per_K": 7.3, "mean_gruneisen_parameter_at_300_K": 0.43, "mean_frequency_by_third_of_the_modes_cm-1": {"lowest": 136, "middle": 336, "highest": 388}, "gruneisen_parameter_by_third_of_the_modes": {"lowest": 0.7, "middle": 0.3, "highest": 0.3}, "part_of_mean_expansion_by_third_of_the_modes_1e-6_per_K": {"lowest": 4.1, "middle": 1.5, "highest": 1.4}, "thermal_pressure_at_300_K_MPa_per_K": 0.83, "zero_point_swelling_percent_of_volume": 0.38, "volume_at_300_K_Å3_per_atom": 18.25, "density_at_300_K_g_per_cm3": 6.85, "static_bulk_modulus_GPa": 41, "bulk_modulus_at_0_K_GPa": 40, "bulk_modulus_at_300_K_GPa": 38, "heat_capacity_at_constant_pressure_at_300_K_J_per_K_mol_atoms": 21.1, "specific_heat_at_300_K_J_per_g_K": 0.279, "calculated_wavevectors": [{"at": "Γ", "modes_as_cm-1_and_gruneisen_parameter": [[17, 6.5], [17, 6.5], [19, 6.5], [19, 6.5], [27, 6.6], [27, 6.6], [30, 8.5], [33, 8.5], [46, 8.5], [285, 0.25], [285, 0.25], [296, 0.2], [296, 0.2], [296, 0.23], [296, 0.23], [297, 0.27], [297, 0.27], [355, 0.2], [355, 0.2], [355, 0.2], [355, 0.2], [355, 0.2], [355, 0.2], [384, 0.21], [384, 0.21], [412, 0.23], [421, 0.18], [423, 0.24], [425, 0.34], [438, 0.19], [440, 0.27], [441, 0.31], [472, 0.23]]}, {"at": "q = (1/4, 0, 0)", "modes_as_cm-1_and_gruneisen_parameter": [[82, 1.3], [83, 1.2], [83, 1.2], [97, 0.3], [98, 1.3], [98, 0.4], [99, 0.6], [116, 0.5], [143, 0.3], [144, 0.4], [145, 0.4], [181, 0.37], [298, 0.25], [311, 0.2], [312, 0.23], [313, 0.27], [327, 0.3], [338, 0.26], [338, 0.27], [339, 0.3], [349, 0.22], [349, 0.24], [349, 0.25], [358, 0.23], [359, 0.26], [359, 0.27], [362, 0.28], [376, 0.24], [395, 0.26], [396, 0.29], [398, 0.35], [412, 0.19], [415, 0.3], [415, 0.27], [418, 0.36], [425, 0.28]]}, {"at": "M", "modes_as_cm-1_and_gruneisen_parameter": [[132, 0.2], [132, 0.3], [133, 0.3], [145, 0.2], [147, 0.3], [148, 0.4], [160, 0.3], [176, 0.21], [177, 0.24], [177, 0.27], [179, 0.44], [237, 0.22], [308, 0.27], [323, 0.21], [324, 0.24], [325, 0.29], [334, 0.37], [342, 0.24], [342, 0.28], [343, 0.3], [346, 0.35], [348, 0.39], [351, 0.52], [362, 0.34], [365, 0.29], [374, 0.29], [374, 0.3], [375, 0.33], [375, 0.28], [376, 0.32], [376, 0.31], [388, 0.34], [409, 0.3], [409, 0.31], [409, 0.31], [410, 0.34]]}, {"at": "q = (1/4, 1/4, 0)", "modes_as_cm-1_and_gruneisen_parameter": [[139, 0.3], [140, 0.4], [142, 0.5], [148, 0.3], [148, 0.3], [149, 0.4], [170, 0.47], [170, 0.21], [171, 0.26], [171, 0.29], [188, 0.33], [219, 0.22], [323, 0.32], [336, 0.25], [337, 0.29], [337, 0.32], [339, 0.34], [348, 0.27], [349, 0.32], [351, 0.37], [352, 0.43], [352, 0.25], [353, 0.32], [354, 0.31], [363, 0.28], [363, 0.3], [364, 0.3], [365, 0.3], [365, 0.3], [366, 0.32], [376, 0.31], [380, 0.33], [401, 0.26], [402, 0.32], [403, 0.3], [404, 0.36]]}]}, "ground_state": {"method": "r²SCAN+rVV10", "program": "dft", "energy_above_hull_meV_per_atom": 0, "magnetic_order": "none"}, "notes_on_the_results": {"notes": ["As a check, a set that samples the zone more coarsely (the 3 distinct wavevectors of a superlattice 9.5 Å across, in supercells of up to 36 atoms) gives a mean coefficient of 6.8 × 10⁻⁶/K and a mean Grüneisen parameter of 0.42. Along an axis the two sets' coefficients differ by up to 0.5 × 10⁻⁶/K.", "In the coarser set of wavevectors, the Grüneisen parameters of the groups of modes differ by up to 0.03, and their mean frequencies by up to 1%.", "No mode at these wavevectors has a negative Grüneisen parameter.", "In DFT the crystal has no imaginary mode at the wavevectors that were calculated for these numbers, at the volume that it has at rest. It is stable throughout the zone in the learned potentials PET-OMAD and PET-MAD, on structures that the potentials relaxed and DFT didn't.", "In its harmonic spectrum, by frozen waves, a mode at Γ or on the zone's boundary is too soft, beside the calculation's noise, to be sure of its frequency or that it's real.", "The remaining notes are on the crystal's structure and ground state.", "At its size, the gap in r²SCAN+rVV10 is typically 20 to 40% too narrow, by our tests, and can be under half the real one."]}, "run_times": {"this_property": ["The learned potential PET-OMAD, relaxation, and quasi-harmonic phonons in supercells (12-atom unit cell): 2.1 min on 4 vCPUs (Intel Xeon).", "The learned potential PET-MAD, relaxation, and quasi-harmonic phonons in supercells (12-atom unit cell): 4.5 min on 4 vCPUs (AMD EPYC).", "The learned potential PET-OMat, relaxation (12 atoms): 16 s on 4 vCPUs (AMD EPYC).", "r²SCAN+rVV10 single point, 20 runs (12 atoms, 338 k-points): 23 to 31 s each on 4 vCPUs (AMD EPYC), summing to 8.8 min.", "r²SCAN+rVV10 single point, 320 runs: from 15 s (12 atoms, 260 k-points) to 2.2 min (48 atoms, 60 k-points) on 16 vCPUs (AMD EPYC), summing to 5.2 h.", "Together these used 84 vCPU-hours."]}}